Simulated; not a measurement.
{"formula": "BiTeO4", "space_group": "C2", "property": "pair of antisites", "of": {"defect": "Bi and Te on each other's sites", "charge": 0}, "method": {"name": "r²SCAN supercell, relaxed in a fixed cell", "program": "dft", "known_error": "It wasn't checked against measurement; in our tests larger cells changed it by up to 0.52 eV, and may change it by more where the two atoms aren't neighbours or leave their sites."}, "notes": ["Two nearby atoms of unlike elements, from among Bi and Te, were exchanged in a supercell of 72 atoms that repeats every 10.3 Å, and all atoms were relaxed in the fixed cell.", "Only the neutral defect was calculated, though in a crystal with a gap a charged one may cost less.", "An element's sites are numbered in the order in which the structure lists them.", "The values leave out spin–orbit coupling.", "The remaining notes are on the crystal's structure and ground state.", "With spin–orbit coupling a gap in r²SCAN is usually too narrow, so it needn't be nearer the real one than the gap without."], "structure": {"cell": {"a": 12.788, "b": 5.608, "c": 10.306, "beta": 114.56}, "sites": [["Bi", "2a", 0, 0, 0], ["Bi", "2b", 0, 0.0673, 0.5], ["Bi", "4c", 0.2251, 0.5085, 0.0986], ["Te", "4c", -0.0006, 0.552, 0.2493], ["Te", "4c", 0.2328, 0.6301, 0.6354], ["O", "4c", 0.0685, 0.767, 0.4058], ["O", "4c", 0.0784, 0.331, 0.9065], ["O", "4c", 0.1003, 0.6675, 0.1662], ["O", "4c", 0.0989, 0.3019, 0.3584], ["O", "4c", 0.1033, 0.7924, 0.874], ["O", "4c", 0.111, 0.4527, 0.6699], ["O", "4c", 0.1833, 0.9416, 0.6541], ["O", "4c", 0.1849, 0.148, 0.1585]], "relaxed_in": "r²SCAN", "starting_structure": "a calculated one from the Alexandria database"}, "values": {"energy_to_exchange_two_nearby_atoms_eV": -0.19}, "ground_state": {"method": "r²SCAN", "program": "dft", "energy_above_hull_meV_per_atom": 0, "magnetic_order": "none"}, "notes_on_the_results": {"notes": ["The cheapest pair is Bi3–Te2 (3.33 Å), whose exchange takes −0.19 eV. Since that is below zero, the crystal is lower with some atoms exchanged than in this order.", "The mean distance to the atoms that were nearest to each site goes from 2.30 to 2.11 Å with Te on Bi3's site (5 O, which end at 1.90 to 2.39 Å) and from 1.95 to 2.26 Å with Bi on Te2's site (3 O). The only distance that shortens by 0.4 Å or more, to under 3.6 Å, is Bi–O, from 3.23 to 2.76 Å.", "The crystal's gap in r²SCAN is 3.00 eV, and the swap leaves no level deep in it, and no free electrons or holes.", "A learned potential (PET-OMat) gave DFT its first guesses, and found no other low minimum by pushing the atoms around this pair, leaving aside any in which it goes back. Also relaxed: Bi2–Te2 (3.66 Å), 0.64 eV higher. Further pairs were relaxed only with that potential, which puts Bi2–Te2 (4.16 Å), Bi1–Te2 (3.96 Å), Bi3–Te1 (3.81 Å) and 5 more higher, though it can misrank them.", "The remaining notes are on the crystal's structure and ground state.", "Without spin–orbit coupling, a wide gap in r²SCAN of an oxide of Bi is typically within about 10% of the measured edge of absorption."]}, "run_times": {"this_property": ["The learned potential PET-OMat, relaxations of a supercell with an antisite pair (72 atoms, 10 defect positions): 61 s on 16 vCPUs (AMD EPYC).", "r²SCAN relaxation in a fixed cell, 3 runs (72 atoms, 9 k-points): from 39 s (6 steps) to 48 s (7 steps) on 16 vCPUs (AMD EPYC), summing to 2.2 min.", "r²SCAN single point, 6 runs: from 12 s (24 atoms, 81 k-points) to 60 s (72 atoms, 3×3×3 k-mesh) on 16 vCPUs (AMD EPYC), summing to 4.2 min.", "r²SCAN single point (24 atoms, 27 k-points): 16 s on 4 vCPUs (AMD EPYC).", "Together these used 2.0 vCPU-hours.", "Its runs, timed or not, include those on the perfect crystal."]}}